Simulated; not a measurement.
{"formula": "C13H14Cl2CoN2", "space_group": "P2_1/m", "property": "electric field gradients and quadrupole couplings", "method": {"name": "r²SCAN+rVV10", "program": "dft", "known_error": "In our tests on 74 crystals, none a known magnet or with a U, 83 quadrupole couplings lay typically 10% from the measured ones, but small ones can be far off, and in four salts with nearly degenerate d orbitals Fe's Mössbauer splittings were mostly 1.6 to 3 times too large."}, "notes": ["The gradients are for atoms at rest. Vzz is the tensor's principal value of largest size. A coupling is the size of eQVzz/h, for the isotope's tabulated quadrupole moment Q (Stone, IAEA, INDC(NDS)-0833, 2021). A site's number counts its element's sites in the structure's order.", "The gradients are those of the magnetic state, whose order, uneven filling of the orbitals or slight distortion can give a site a gradient or an asymmetry that the structure's symmetry forbids. Where it makes a site's atoms differ, the largest is given. An NQR line leaves out the hyperfine field of that order, which would split it.", "Our tests had no ²H, and no ¹⁴N in a molecule. Where water or a CH₃, NH₃ or NH₄ group turns, a measured coupling is an average, and can be far smaller.", "The remaining notes are on the crystal's structure and ground state.", "Without a U, the gap in r²SCAN+rVV10 of a compound with moments on an open d shell can be several times too narrow.", "r²SCAN+rVV10 can choose the wrong magnetic order, or give one to a crystal that really has none."], "caution": "Some of these results are doubtful; see the notes after them.", "values": {"sites": {"N": {"Vzz_1e21_V_per_m2": -5.8, "asymmetry": 0.06, "isotope": "14N", "quadrupole_coupling_size_MHz": 2.87, "highest_NQR_line_MHz": 2.19}, "H1": {"Vzz_1e21_V_per_m2": 2.71, "asymmetry": 0.05, "isotope": "2H", "quadrupole_coupling_size_MHz": 0.187, "highest_NQR_line_MHz": 0.142}, "H2": {"Vzz_1e21_V_per_m2": 2.68, "asymmetry": 0.05, "isotope": "2H", "quadrupole_coupling_size_MHz": 0.185, "highest_NQR_line_MHz": 0.141}, "H3": {"Vzz_1e21_V_per_m2": 2.78, "asymmetry": 0.09, "isotope": "2H", "quadrupole_coupling_size_MHz": 0.192, "highest_NQR_line_MHz": 0.148}, "H4": {"Vzz_1e21_V_per_m2": 2.76, "asymmetry": 0.08, "isotope": "2H", "quadrupole_coupling_size_MHz": 0.191, "highest_NQR_line_MHz": 0.147}, "H5": {"Vzz_1e21_V_per_m2": 2.86, "asymmetry": 0.06, "isotope": "2H", "quadrupole_coupling_size_MHz": 0.198, "highest_NQR_line_MHz": 0.151}, "H6": {"Vzz_1e21_V_per_m2": 2.7, "asymmetry": 0.03, "isotope": "2H", "quadrupole_coupling_size_MHz": 0.186, "highest_NQR_line_MHz": 0.141}, "H7": {"Vzz_1e21_V_per_m2": 2.7, "asymmetry": 0.04, "isotope": "2H", "quadrupole_coupling_size_MHz": 0.187, "highest_NQR_line_MHz": 0.142}, "H8": {"Vzz_1e21_V_per_m2": 2.81, "asymmetry": 0.07, "isotope": "2H", "quadrupole_coupling_size_MHz": 0.194, "highest_NQR_line_MHz": 0.149}, "Co": {"Vzz_1e21_V_per_m2": -6.29, "asymmetry": 0.69, "isotope": "59Co", "quadrupole_coupling_size_MHz": 63.9, "highest_NQR_line_MHz": 13.0}, "C1": {"Vzz_1e21_V_per_m2": -1.01, "asymmetry": 0.93}, "C2": {"Vzz_1e21_V_per_m2": 3.08, "asymmetry": 0.87}, "C3": {"Vzz_1e21_V_per_m2": 4.09, "asymmetry": 0.1}, "C4": {"Vzz_1e21_V_per_m2": 2.76, "asymmetry": 0.09}, "C5": {"Vzz_1e21_V_per_m2": 2.85, "asymmetry": 0.02}, "C6": {"Vzz_1e21_V_per_m2": -0.89, "asymmetry": 0.59}, "C7": {"Vzz_1e21_V_per_m2": 2.87, "asymmetry": 0.93}, "Cl1": {"Vzz_1e21_V_per_m2": 9.08, "asymmetry": 0.21, "Vzz_axis": "towards a neighbouring Co", "isotope": "35Cl", "quadrupole_coupling_size_MHz": 17.9, "highest_NQR_line_MHz": 9.04}, "Cl2": {"Vzz_1e21_V_per_m2": 9.37, "asymmetry": 0.08, "Vzz_axis": "towards a neighbouring Co", "isotope": "35Cl", "quadrupole_coupling_size_MHz": 18.5, "highest_NQR_line_MHz": 9.26}}}, "structure": {"cell": {"a": 5.021, "b": 12.782, "c": 10.266, "beta": 92.75}, "sites": [["N", "4f", 0.2558, 0.1187, 0.239], ["H", "2e", 0.0253, 0.25, 0.8379], ["H", "2e", 0.888, 0.25, 0.6767], ["H", "4f", 0.0279, 0.1475, 0.0698], ["H", "4f", 0.1821, 0.5807, 0.4476], ["H", "4f", 0.2706, 0.0043, 0.9049], ["H", "4f", 0.2903, 0.155, 0.6038], ["H", "4f", 0.4168, 0.1487, 0.7678], ["H", "4f", 0.4607, 0.0778, 0.4095], ["Co", "2e", 0.4689, 0.25, 0.2192], ["C", "2e", 0.076, 0.25, 0.7354], ["C", "4f", 0.056, 0.0954, 0.1525], ["C", "4f", 0.0695, 0.0556, 0.7253], ["C", "4f", 0.1099, 0.5101, 0.8327], ["C", "4f", 0.1415, 0.5312, 0.3631], ["C", "4f", 0.2342, 0.1512, 0.7056], ["C", "4f", 0.2967, 0.0557, 0.3427], ["Cl", "2e", 0.5558, 0.25, 0.0077], ["Cl", "2e", 0.763, 0.25, 0.3909]], "relaxed_in": "r²SCAN+rVV10", "starting_structure": "a measured one from the Crystallography Open Database"}, "ground_state": {"method": "r²SCAN+rVV10", "program": "dft", "energy_above_hull_meV_per_atom": 167, "magnetic_order": "antiferromagnetic", "kind_of_order_is_decided_in_this_method": false}, "notes_on_the_results": {"notes": ["By Löwdin's projections, Cl1's p orbital along the axis of Vzz holds 1.78 electrons, and the two across it 1.94 each on average; Cl2's p orbital along the axis of Vzz holds 1.79 electrons, and the two across it 1.94 each on average. These counts move charge from anions to cations, so they compare only between sites with like neighbours, and to about 0.03 electron. In our tests an imbalance of under 0.2 electron followed the gradient poorly.", "Where the asymmetry is near 1, Vzz's sign and axis say little.", "The remaining notes are on the crystal's structure and ground state.", "Its volume ends 7% smaller than in the measured structure from which it began. The calculation leaves out thermal and zero-point expansion.", "The magnetic order is undecided, since the lowest states are too close to rank with confidence."]}, "run_times": {"this_property": ["r²SCAN+rVV10 single point with electric field gradients (64 atoms, 64 k-points, spin-polarised): 2.5 min on 16 vCPUs (AMD EPYC).", "r²SCAN+rVV10 single point (64 atoms, 64 k-points, spin-polarised): 3.1 min on 16 vCPUs (AMD EPYC).", "Together these used 91 vCPU-minutes."]}}